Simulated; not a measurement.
{"formula": "Cs3Er2I9", "space_group": "P6_3/mmc", "property": "large polarons", "method": {"name": "r²SCAN+rVV10, by Fröhlich's model and Feynman's solution of it, from the band masses, the Born charges and the vibrations at Γ, with the response to a field in r²SCAN", "program": "our DFT code", "known_error": "In our tests on six simple semiconductors and halides, the electrons' coupling lay within 20% of the value that follows from measurements in five (listed by Devreese, arXiv:cond-mat/0004497) and was half of it in CuCl (whose measured phonon we took from memory), and holes, edges of d or f bands and compounds of Pb, Bi or Po weren't tested; none of those tests used our PAW files with 4f in the core."}, "notes": ["Spin–orbit coupling is left out. Where an edge is made of the levels of I, other than s levels, it can change that carrier's mass severalfold, and the other values change with the mass.", "With 4f held in the core, the band edges are those of the other electrons, and the real crystal may have a 4f level between them.", "Masses are in electron masses, at the polar phonons' energy from each band edge, and α is the Fröhlich coupling. The model leaves out short-range forces, which can trap a carrier whatever its α.", "The remaining notes are on the crystal's structure and ground state.", "Er is calculated as trivalent, with its 4f electrons held in the core, so their moment and levels are left out. Its PAW file is pslibrary's, regenerated with an added f projector that was set by agreement with VASP.", "The gap in r²SCAN+rVV10 is usually too narrow, but the 4f levels that are left out, above all Pr's and Tb's, can really lie inside a wide gap, and make the real one narrower still.", "With spin–orbit coupling a gap in r²SCAN+rVV10 is usually too narrow, so it needn't be nearer the real one than the gap without.", "The ground state's values with spin–orbit coupling are our DFT code's without it, plus the changes that VASP finds in r²SCAN, since our DFT code can't add it with our PAW files that hold 4f electrons in the core."], "caution": "Some of these results are doubtful; see the notes after them.", "structure": {"cell": {"a": 8.324, "c": 20.943}, "sites": [["Cs", "2b", 0, 0, 0.25], ["Cs", "4f", "1/3", "2/3", 0.0716], ["Er", "4f", "1/3", "2/3", 0.6553], ["I", "6h", 0.5015, 0.003, 0.25], ["I", "12k", 0.1623, 0.3246, 0.5837]], "relaxed_in": "r²SCAN+rVV10", "starting_structure": "a measured one from the Crystallography Open Database"}, "values": {"electron_frohlich_coupling": null, "electron_polaron_binding_meV": null, "electron_polaron_mass_m_e": null, "hole_frohlich_coupling": null, "hole_polaron_binding_meV": null, "hole_polaron_mass_m_e": null, "mean_longitudinal_polar_phonon_meV": null}, "ground_state": {"method": "r²SCAN+rVV10", "program": "our DFT code", "energy_above_hull_meV_per_atom": 0, "magnetic_order_without_4f_moments": "none"}, "notes_on_the_results": {"notes": ["A polar vibration is so soft that the coupling depends on small errors in the forces. The lowest polar one lies at 30 cm⁻¹, and its kinetic energy is 54% Cs and 43% I. Adding (2.5 meV)² to the square of each vibration's energy changes the coupling by more than our limit of 8%.", "ε∞ is 3.58 and ε₀ is 7.55, and 1/ε∞ − 1/ε₀, as a mean over directions, is 0.147. The longitudinal polar modes that screen most lie between 6 and 21 meV. One mean stands for them only roughly. Of all this, only ε∞ counts as a value.", "Electrons, at Γ: the conductivity mass is 0.73, and α uses ⟨√m⟩² = 0.73. Summed over the polar modes, α is 4.81, and with a mean phonon of 10 meV the length √(ħ/2mω) is 22.8 Å. The polaron is bound by 51.6 meV, and its mass is 2.6. None of these numbers for the electrons counts as a value, since they rest on that soft vibration.", "Holes, at Γ: the conductivity mass is 0.29, and α uses ⟨√m⟩² = 1.1. Summed over the polar modes, α is 5.95, and with a mean phonon of 10 meV the length √(ħ/2mω) is 18.4 Å. The polaron is bound by 66.7 meV, and its mass is 0.54. With the band's anisotropy, the coupling is taken to add to the polaron's mass as α = 3.02 would in a round band. The polaron's binding and mass are unsure, since so strongly coupled a carrier may well trap itself and hop, which a large polaron's model doesn't describe. None of these numbers for the holes counts as a value, since they rest on that soft vibration, and since in some directions their band turns back short of the energy at which its mass is fitted, which can make the conductivity mass several times too light.", "The lowest vibration at Γ, at 7 cm⁻¹, is too near zero to tell whether the crystal would distort.", "The remaining notes are on the crystal's structure and ground state.", "The ground state's band edges weren't searched for again with spin–orbit coupling, so its gap with that may be too wide."]}, "run_times": {"this_property": ["Our DFT code, r²SCAN+rVV10 finite-difference Γ-point phonons with their ground state (28 atoms, 18 k-points): 27 min on 16 vCPUs (Intel Xeon).", "Our DFT code, r²SCAN DFPT permittivity and Born charges with their ground state (28 atoms, 18 k-points, 32-point k-mesh for the field's response in a reduced basis): 11 min on 16 vCPUs (AMD EPYC).", "Our DFT code, r²SCAN+rVV10 single point with band energies (28 atoms, 18 k-points, bands at 42 k-points): 88 s on 16 vCPUs (Intel Xeon).", "Together these used 11 vCPU-hours."]}}